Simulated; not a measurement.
{"formula": "BaS", "space_group": "Fm-3m", "property": "the elastic constants, and the bulk, shear and Young's moduli", "method": {"name": "small strains, starting from the crystal as relaxed in BLYP", "program": "our DFT code", "run_in": "BLYP", "as_run": ["Our DFT code strained the relaxed crystal, in BLYP."], "in_general": "The cell is strained slightly along each independent direction, its atoms are relaxed, and the elastic constants are read from the stresses, in the ground state's own method and magnetic order. The moduli are Hill's means for a dense polycrystal at 0 K. They say how a perfect crystal gives at first, and nothing of when it yields or breaks. Our DFT code, VASP or ABINIT gives the forces and stresses, and our own scripts fit the constants to them. Outside our DFT code they also relax the atoms, and they correct VASP's stress for its cutoff."}, "notes": ["Our DFT code strained the relaxed crystal, in BLYP."], "values": {"bulk_modulus_in_GPa": 38, "shear_modulus_in_GPa": 23, "Young's_modulus_in_GPa": 58}, "structure": {"cell": {"a": 6.536}, "sites": [["Ba", "4a", 0, 0, 0], ["S", "4b", 0.5, 0.5, 0.5]], "relaxed_in": "BLYP", "starting_structure": "a measured one from the Crystallography Open Database"}, "notes_on_the_results": {"notes": ["Elastic constants in GPa (atoms relaxed under strains of about 1%): C₁₁ = 78.7, C₁₂ = 17.4, C₄₄ = 19.4.", "A polycrystal, by Hill's mean: bulk modulus 37.9 GPa, shear modulus 23.3 GPa, Young's modulus 58.1 GPa, Poisson's ratio 0.24."]}, "run_times": {"this_calculation": ["Our DFT code, BLYP relaxation in a fixed cell for the elastic constants, 2 runs (2 atoms, 7×7×7 k-mesh, 1 step): 2 to 5 s each on 4 vCPUs (Intel Xeon)."]}}